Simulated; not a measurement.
{"material": "amorphous B₀.₉Al₀.₁O₁.₅ on 4H-SiC", "family": "amorphous insulators on GaN and silicon carbide", "design": {"channel": "4H-SiC", "host": "B", "guest": "Al", "share": 0.1, "nitrogen": 0}, "what": "one periodic stack of amorphous B₀.₉Al₀.₁O₁.₅ and 4H-SiC(0001), with two interfaces", "formula": "Al5B45C120H24O87Si120", "method": "Quenched from the melt with the learned potential PET-MAD, and partly relaxed in r²SCAN with the channel's inner planes held. The barriers use this stack's line-up, HSE06 edges for the channel, and dielectric-dependent PBE0 edges for the vibrating glass. The channel is two mirrored halves, whose backs are capped with hydrogen and face each other across a gap.", "check_against_measurements": {"summary": "Barriers for holes were compared with 18 photoemission values from three groups, mostly of simple oxides on GaN. A change of insulator within one group's values was 0.63 eV off, against 1.03 eV for predicting no change, but among the metal oxides alone it was hardly better than predicting no change. Barriers for electrons failed the same check (1.6 eV off, no better than no change), and oxynitrides, the interface's own dipole and the other properties are unchecked.", "properties": {"barrier for holes": {"bar": "missed, with an error in a change of 0.63 eV, where 0.5 was allowed and predicting no change gives 1.03", "least_change_taken_as_resolved": "0.65 eV"}}, "failed": {"barrier for electrons": "an error in a change of 1.63 eV, against a bar of 0.50 and 1.60 for predicting no change"}}, "known_limit": "Against 12 measured cases on GaN and SiC, ten of this method's conduction edges were within about 0.8 eV, as often high as low. MgO's was about 3 eV too low, and that of an oxide of Al and Ti 1.5 eV too high. So a change in the barrier for electrons between insulators was no better than predicting none.", "caveats": ["By our own rule, a cell is partly crystallised if its cations' strongest Bragg peak is over half a perfect crystal's. Glassy ones have 0.15 to 0.4 of it, and some lie between.", "The hybrid's gaps of these glasses can miss those of real films by about 2 eV either way. Silica's is 9.9 eV against a measured 8.9 (Afanas'ev and Stesmans, 2000), and MgO's barriers on GaN are 2.3 eV for holes and 0.1 for electrons, against a measured 1.2 and 2.8 (Supardan and colleagues, 2019)."], "quench_ps": 13.8, "partly_crystallised": false, "strongest_bragg_peak_of_the_cations": 0.191, "barriers_ev": {"electrons": 2.974, "holes": 3.921}, "r2scan_gap_at_one_k_point_ev": 2.835, "largest_force_left_ev_angstrom": 0.143, "structure_from_learned_potential": {"lattice_angstrom": [[9.228, 5.328, 0.0], [-9.228, 5.328, 0.0], [0.0, 0.0, 47.442]], "sites_fractional": [["Si", 0.9966, 0.4991, 0.5781], ["Si", 0.1636, 0.8352, 0.576], ["Si", 0.0049, 0.0049, 0.5769], ["Si", 0.1647, 0.3363, 0.578], ["Si", 0.3351, 0.6755, 0.5783], ["Si", 0.3275, 0.1655, 0.5765], ["Si", 0.5032, 0.4986, 0.5785], ["Si", 0.6659, 0.8314, 0.5794], ["Si", 0.4955, 0.996, 0.5775], ["Si", 0.662, 0.3356, 0.5774], ["Si", 0.8397, 0.6736, 0.5765], ["Si", 0.8337, 0.168, 0.5784], ["C", 0.164, 0.6664, 0.5646], ["C", 0.3314, 0.0004, 0.564], ["C", 0.166, 0.1722, 0.5634], ["C", 0.3353, 0.5039, 0.5668], ["C", 0.5025, 0.8347, 0.5637], ["C", 0.4955, 0.3313, 0.5638], ["C", 0.6681, 0.6665, 0.5651], ["C", 0.8338, 0.0006, 0.5657], ["C", 0.6651, 0.1676, 0.566], ["C", 0.8322, 0.5012, 0.5645], ["C", 0.0011, 0.8386, 0.5626], ["C", 0.9989, 0.3349, 0.5645], ["Si", 0.1661, 0.6663, 0.5247], ["Si", 0.333, 0.9999, 0.5243], ["Si", 0.1664, 0.1679, 0.5242], ["Si", 0.334, 0.5009, 0.5255], ["Si", 0.5006, 0.8334, 0.5246], ["Si", 0.4991, 0.333, 0.5244], ["Si", 0.6667, 0.6666, 0.525], ["Si", 0.8331, 0.9998, 0.5252], ["Si", 0.6664, 0.1667, 0.5252], ["Si", 0.8333, 0.5002, 0.5246], ["Si", 1.0, 0.8343, 0.5237], ["Si", 0.9998, 0.3335, 0.5247], ["C", 0.1667, 0.5, 0.5114], ["C", 0.3333, 0.8333, 0.5114], ["C", 0.1667, 1.0, 0.5114], ["C", 0.3333, 0.3333, 0.5114], ["C", 0.5, 0.6667, 0.5114], ["C", 0.5, 0.1667, 0.5114], ["C", 0.6667, 0.5, 0.5114], ["C", 0.8333, 0.8333, 0.5114], ["C", 0.6667, 1.0, 0.5114], ["C", 0.8333, 0.3333, 0.5114], ["C", 0.0, 0.6667, 0.5114], ["C", 0.0, 0.1667, 0.5114], ["Si", 0.1667, 0.5, 0.4715], ["Si", 0.3333, 0.8333, 0.4715], ["Si", 0.1667, 1.0, 0.4715], ["Si", 0.3333, 0.3333, 0.4715], ["Si", 0.5, 0.6667, 0.4715], ["Si", 0.5, 0.1667, 0.4715], ["Si", 0.6667, 0.5, 0.4715], ["Si", 0.8333, 0.8333, 0.4715], ["Si", 0.6667, 1.0, 0.4715], ["Si", 0.8333, 0.3333, 0.4715], ["Si", 0.0, 0.6667, 0.4715], ["Si", 0.0, 0.1667, 0.4715], ["C", 0.1667, 0.6667, 0.4582], ["C", 0.3333, 0.0, 0.4582], ["C", 0.1667, 0.1667, 0.4582], ["C", 0.3333, 0.5, 0.4582], ["C", 0.5, 0.8333, 0.4582], ["C", 0.5, 0.3333, 0.4582], ["C", 0.6667, 0.6667, 0.4582], ["C", 0.8333, 0.0, 0.4582], ["C", 0.6667, 0.1667, 0.4582], ["C", 0.8333, 0.5, 0.4582], ["C", 0.0, 0.8333, 0.4582], ["C", 0.0, 0.3333, 0.4582], ["Si", 0.1667, 0.6667, 0.4184], ["Si", 0.3333, 0.0, 0.4184], ["Si", 0.1667, 0.1667, 0.4184], ["Si", 0.3333, 0.5, 0.4184], ["Si", 0.5, 0.8333, 0.4184], ["Si", 0.5, 0.3333, 0.4184], ["Si", 0.6667, 0.6667, 0.4184], ["Si", 0.8333, 0.0, 0.4184], ["Si", 0.6667, 0.1667, 0.4184], ["Si", 0.8333, 0.5, 0.4184], ["Si", 0.0, 0.8333, 0.4184], ["Si", 0.0, 0.3333, 0.4184], ["C", 1.0, 0.5, 0.4053], ["C", 0.1667, 0.8333, 0.4053], ["C", 0.0, 0.0, 0.4053], ["C", 0.1667, 0.3333, 0.4053], ["C", 0.3333, 0.6667, 0.4053], ["C", 0.3333, 0.1667, 0.4053], ["C", 0.5, 0.5, 0.4053], ["C", 0.6667, 0.8333, 0.4053], ["C", 0.5, 1.0, 0.4053], ["C", 0.6667, 0.3333, 0.4053], ["C", 0.8333, 0.6667, 0.4053], ["C", 0.8333, 0.1667, 0.4053], ["Si", 1.0, 0.5, 0.3653], ["Si", 0.1667, 0.8333, 0.3653], ["Si", 0.0, 0.0, 0.3653], ["Si", 0.1667, 0.3333, 0.3653], ["Si", 0.3333, 0.6667, 0.3653], ["Si", 0.3333, 0.1667, 0.3653], ["Si", 0.5, 0.5, 0.3653], ["Si", 0.6667, 0.8333, 0.3653], ["Si", 0.5, 1.0, 0.3653], ["Si", 0.6667, 0.3333, 0.3653], ["Si", 0.8333, 0.6667, 0.3653], ["Si", 0.8333, 0.1667, 0.3653], ["C", 0.1667, 0.6667, 0.3521], ["C", 0.3333, 0.0, 0.3521], ["C", 0.1667, 0.1667, 0.3521], ["C", 0.3333, 0.5, 0.3521], ["C", 0.5, 0.8333, 0.3521], ["C", 0.5, 0.3333, 0.3521], ["C", 0.6667, 0.6667, 0.3521], ["C", 0.8333, 0.0, 0.3521], ["C", 0.6667, 0.1667, 0.3521], ["C", 0.8333, 0.5, 0.3521], ["C", 0.0, 0.8333, 0.3521], ["C", 0.0, 0.3333, 0.3521], ["H", 0.1667, 0.6667, 0.3295], ["H", 0.3333, 0.0, 0.3295], ["H", 0.1667, 0.1667, 0.3295], ["H", 0.3333, 0.5, 0.3295], ["H", 0.5, 0.8333, 0.3295], ["H", 0.5, 0.3333, 0.3295], ["H", 0.6667, 0.6667, 0.3295], ["H", 0.8333, 0.0, 0.3295], ["H", 0.6667, 0.1667, 0.3295], ["H", 0.8333, 0.5, 0.3295], ["H", 0.0, 0.8333, 0.3295], ["H", 0.0, 0.3333, 0.3295], ["Si", 0.9961, 0.5045, 0.9987], ["Si", 0.1694, 0.8382, 0.9988], ["Si", 0.9978, 0.9976, 0.0005], ["Si", 0.1703, 0.3405, 0.001], ["Si", 0.333, 0.6672, 0.0006], ["Si", 0.3385, 0.174, 0.9993], ["Si", 0.5011, 0.504, 0.001], ["Si", 0.6626, 0.8374, 0.001], ["Si", 0.5041, 0.9993, 0.9998], ["Si", 0.665, 0.3335, 0.0011], ["Si", 0.8354, 0.6782, 0.9992], ["Si", 0.8377, 0.1693, 0.9998], ["C", 0.165, 0.6689, 0.0121], ["C", 0.3374, 0.0049, 0.0117], ["C", 0.1665, 0.1688, 0.0119], ["C", 0.334, 0.5021, 0.0146], ["C", 0.4972, 0.8337, 0.0147], ["C", 0.5011, 0.3369, 0.014], ["C", 0.6678, 0.6722, 0.0131], ["C", 0.8335, 0.002, 0.0135], ["C", 0.6698, 0.1679, 0.013], ["C", 0.8314, 0.5058, 0.0121], ["C", 0.0037, 0.8361, 0.0137], ["C", 0.0013, 0.3388, 0.0125], ["Si", 0.166, 0.667, 0.0525], ["Si", 0.334, 0.0007, 0.0524], ["Si", 0.1668, 0.167, 0.0527], ["Si", 0.3334, 0.5004, 0.0537], ["Si", 0.4994, 0.8332, 0.0536], ["Si", 0.5, 0.3337, 0.0534], ["Si", 0.667, 0.6677, 0.053], ["Si", 0.8332, 0.0003, 0.0532], ["Si", 0.6672, 0.1664, 0.053], ["Si", 0.8332, 0.5016, 0.0526], ["Si", 0.0007, 0.8333, 0.0532], ["Si", 0.0002, 0.3346, 0.0529], ["C", 0.1667, 0.5, 0.0662], ["C", 0.3333, 0.8333, 0.0662], ["C", 0.1667, 1.0, 0.0662], ["C", 0.3333, 0.3333, 0.0662], ["C", 0.5, 0.6667, 0.0662], ["C", 0.5, 0.1667, 0.0662], ["C", 0.6667, 0.5, 0.0662], ["C", 0.8333, 0.8333, 0.0662], ["C", 0.6667, 1.0, 0.0662], ["C", 0.8333, 0.3333, 0.0662], ["C", 0.0, 0.6667, 0.0662], ["C", 0.0, 0.1667, 0.0662], ["Si", 0.1667, 0.5, 0.1061], ["Si", 0.3333, 0.8333, 0.1061], ["Si", 0.1667, 1.0, 0.1061], ["Si", 0.3333, 0.3333, 0.1061], ["Si", 0.5, 0.6667, 0.1061], ["Si", 0.5, 0.1667, 0.1061], ["Si", 0.6667, 0.5, 0.1061], ["Si", 0.8333, 0.8333, 0.1061], ["Si", 0.6667, 1.0, 0.1061], ["Si", 0.8333, 0.3333, 0.1061], ["Si", 0.0, 0.6667, 0.1061], ["Si", 0.0, 0.1667, 0.1061], ["C", 0.1667, 0.6667, 0.1194], ["C", 0.3333, 0.0, 0.1194], ["C", 0.1667, 0.1667, 0.1194], ["C", 0.3333, 0.5, 0.1194], ["C", 0.5, 0.8333, 0.1194], ["C", 0.5, 0.3333, 0.1194], ["C", 0.6667, 0.6667, 0.1194], ["C", 0.8333, 0.0, 0.1194], ["C", 0.6667, 0.1667, 0.1194], ["C", 0.8333, 0.5, 0.1194], ["C", 0.0, 0.8333, 0.1194], ["C", 0.0, 0.3333, 0.1194], ["Si", 0.1667, 0.6667, 0.1592], ["Si", 0.3333, 0.0, 0.1592], ["Si", 0.1667, 0.1667, 0.1592], ["Si", 0.3333, 0.5, 0.1592], ["Si", 0.5, 0.8333, 0.1592], ["Si", 0.5, 0.3333, 0.1592], ["Si", 0.6667, 0.6667, 0.1592], ["Si", 0.8333, 0.0, 0.1592], ["Si", 0.6667, 0.1667, 0.1592], ["Si", 0.8333, 0.5, 0.1592], ["Si", 0.0, 0.8333, 0.1592], ["Si", 0.0, 0.3333, 0.1592], ["C", 1.0, 0.5, 0.1724], ["C", 0.1667, 0.8333, 0.1724], ["C", 0.0, 0.0, 0.1724], ["C", 0.1667, 0.3333, 0.1724], ["C", 0.3333, 0.6667, 0.1724], ["C", 0.3333, 0.1667, 0.1724], ["C", 0.5, 0.5, 0.1724], ["C", 0.6667, 0.8333, 0.1724], ["C", 0.5, 1.0, 0.1724], ["C", 0.6667, 0.3333, 0.1724], ["C", 0.8333, 0.6667, 0.1724], ["C", 0.8333, 0.1667, 0.1724], ["Si", 1.0, 0.5, 0.2123], ["Si", 0.1667, 0.8333, 0.2123], ["Si", 0.0, 0.0, 0.2123], ["Si", 0.1667, 0.3333, 0.2123], ["Si", 0.3333, 0.6667, 0.2123], ["Si", 0.3333, 0.1667, 0.2123], ["Si", 0.5, 0.5, 0.2123], ["Si", 0.6667, 0.8333, 0.2123], ["Si", 0.5, 1.0, 0.2123], ["Si", 0.6667, 0.3333, 0.2123], ["Si", 0.8333, 0.6667, 0.2123], ["Si", 0.8333, 0.1667, 0.2123], ["C", 0.1667, 0.6667, 0.2256], ["C", 0.3333, 0.0, 0.2256], ["C", 0.1667, 0.1667, 0.2256], ["C", 0.3333, 0.5, 0.2256], ["C", 0.5, 0.8333, 0.2256], ["C", 0.5, 0.3333, 0.2256], ["C", 0.6667, 0.6667, 0.2256], ["C", 0.8333, 0.0, 0.2256], ["C", 0.6667, 0.1667, 0.2256], ["C", 0.8333, 0.5, 0.2256], ["C", 0.0, 0.8333, 0.2256], ["C", 0.0, 0.3333, 0.2256], ["H", 0.1667, 0.6667, 0.2481], ["H", 0.3333, 0.0, 0.2481], ["H", 0.1667, 0.1667, 0.2481], ["H", 0.3333, 0.5, 0.2481], ["H", 0.5, 0.8333, 0.2481], ["H", 0.5, 0.3333, 0.2481], ["H", 0.6667, 0.6667, 0.2481], ["H", 0.8333, 0.0, 0.2481], ["H", 0.6667, 0.1667, 0.2481], ["H", 0.8333, 0.5, 0.2481], ["H", 0.0, 0.8333, 0.2481], ["H", 0.0, 0.3333, 0.2481], ["B", 0.8992, 0.8478, 0.9512], ["B", 0.4276, 0.8395, 0.6258], ["O", 0.2454, 0.5075, 0.8548], ["O", 0.8761, 0.6917, 0.6107], ["O", 0.8797, 0.4136, 0.7228], ["B", 0.3949, 0.2784, 0.9416], ["B", 0.5456, 0.1153, 0.7947], ["B", 0.9312, 0.2333, 0.9415], ["O", 0.0772, 0.9546, 0.7943], ["Al", 0.3752, 0.5397, 0.9477], ["B", 0.823, 0.0172, 0.8589], ["O", 0.2473, 0.2528, 0.748], ["B", 0.0589, 0.7402, 0.7434], ["Al", 0.3925, 0.3299, 0.7204], ["O", 0.6893, 0.9826, 0.7582], ["O", 0.4937, 0.166, 0.8152], ["O", 0.8422, 0.7147, 0.9649], ["O", 0.5793, 0.1733, 0.7687], ["O", 0.8385, 0.2204, 0.6925], ["B", 0.3103, 0.7583, 0.754], ["O", 0.2012, 0.8911, 0.8783], ["O", 0.6317, 0.4579, 0.6539], ["B", 0.0926, 0.0603, 0.8127], ["B", 0.8662, 0.1425, 0.6385], ["B", 0.9756, 0.2557, 0.6856], ["O", 0.9301, 0.0748, 0.745], ["O", 0.688, 0.6529, 0.8117], ["O", 0.5219, 0.4851, 0.6128], ["B", 0.5484, 0.7511, 0.9124], ["O", 0.4727, 0.9699, 0.6112], ["B", 0.5675, 0.8996, 0.9522], ["B", 0.4718, 0.2799, 0.809], ["O", 0.8281, 0.8511, 0.7829], ["B", 0.229, 0.1739, 0.8575], ["B", 0.4088, 0.6188, 0.7256], ["O", 0.2982, 0.6162, 0.746], ["O", 0.1702, 0.8454, 0.9647], ["O", 0.1411, 0.8308, 0.6105], ["O", 0.2946, 0.3163, 0.8503], ["B", 0.1647, 0.2763, 0.9414], ["O", 0.2469, 0.1337, 0.8838], ["B", 0.0113, 0.7374, 0.6228], ["O", 0.1979, 0.7815, 0.7511], ["O", 0.9636, 0.3217, 0.8091], ["O", 0.8369, 0.4208, 0.6542], ["O", 0.6496, 0.1968, 0.7214], ["B", 0.2551, 0.2179, 0.6683], ["Al", 0.646, 0.8508, 0.6491], ["O", 0.3008, 0.1515, 0.6109], ["O", 0.5623, 0.4077, 0.8212], ["B", 0.5703, 0.5384, 0.8239], ["O", 0.2195, 0.9924, 0.9237], ["Al", 0.0756, 0.2351, 0.7386], ["O", 0.9182, 0.336, 0.9273], ["B", 0.2717, 0.6485, 0.8569], ["O", 0.5176, 0.9818, 0.9656], ["B", 0.9448, 0.5212, 0.6379], ["O", 0.7962, 0.0257, 0.6531], ["O", 0.6686, 0.7729, 0.8984], ["B", 0.8947, 0.4365, 0.9408], ["O", 0.6893, 0.9286, 0.8495], ["O", 0.5469, 0.8717, 0.9244], ["O", 0.1506, 0.3336, 0.6126], ["O", 0.0826, 0.2851, 0.7031], ["O", 0.4329, 0.8542, 0.7653], ["B", 0.8115, 0.8744, 0.9011], ["O", 0.337, 0.4592, 0.7785], ["O", 0.911, 0.1497, 0.8459], ["O", 0.6522, 0.3136, 0.9673], ["O", 0.4742, 0.5596, 0.8388], ["B", 0.7865, 0.2755, 0.7124], ["O", 0.1706, 0.0897, 0.6535], ["O", 0.1754, 0.546, 0.7923], ["O", 0.3774, 0.7651, 0.8436], ["B", 0.6381, 0.7924, 0.704], ["O", 0.1889, 0.364, 0.9655], ["B", 0.5826, 0.2318, 0.7428], ["O", 0.5886, 0.7977, 0.7956], ["B", 0.2197, 0.0045, 0.8947], ["O", 0.8452, 0.1789, 0.6125], ["B", 0.6532, 0.3706, 0.9413], ["O", 0.7821, 0.5251, 0.6936], ["B", 0.1694, 0.0831, 0.6249], ["B", 0.9614, 0.8601, 0.7787], ["B", 0.7495, 0.4678, 0.6674], ["B", 0.186, 0.8623, 0.9361], ["O", 0.7579, 0.8781, 0.7199], ["B", 0.0598, 0.4091, 0.7896], ["B", 0.7026, 0.7667, 0.7964], ["O", 0.4052, 0.4971, 0.7196], ["O", 0.8895, 0.8621, 0.923], ["B", 0.8876, 0.5361, 0.7118], ["O", 0.8531, 0.1708, 0.9653], ["O", 0.9718, 0.7739, 0.7589], ["O", 0.6625, 0.819, 0.6129], ["O", 0.5252, 0.3324, 0.9282], ["O", 0.045, 0.1545, 0.8051], ["O", 0.1618, 0.7474, 0.9195], ["O", 0.4932, 0.5039, 0.967], ["B", 0.5756, 0.9101, 0.7759], ["O", 0.9805, 0.9747, 0.9664], ["O", 0.7867, 0.4575, 0.9298], ["B", 0.2403, 0.5073, 0.7694], ["O", 0.5273, 0.3179, 0.7379], ["O", 0.5716, 0.0029, 0.8017], ["O", 0.0016, 0.6657, 0.7191], ["O", 0.2951, 0.3123, 0.9291], ["O", 0.976, 0.502, 0.9644], ["O", 0.3271, 0.2226, 0.6912], ["B", 0.3372, 0.4598, 0.8484], ["B", 0.5993, 0.4299, 0.6259], ["O", 0.338, 0.658, 0.9668], ["O", 0.9862, 0.4886, 0.6127], ["B", 0.3167, 0.3247, 0.7733], ["O", 0.1787, 0.6577, 0.8757], ["O", 0.036, 0.0185, 0.6113], ["O", 0.8811, 0.9843, 0.882], ["O", 0.0006, 0.2605, 0.6542], ["O", 0.1542, 0.0677, 0.838], ["O", 0.6493, 0.8499, 0.9667], ["O", 0.3401, 0.7063, 0.612], ["O", 0.0885, 0.3727, 0.7622], ["O", 0.6502, 0.7546, 0.6779], ["O", 0.6492, 0.351, 0.6115], ["B", 0.9701, 0.2053, 0.8205], ["Al", 0.5417, 0.8638, 0.828], ["O", 0.2551, 0.3399, 0.6571], ["B", 0.1817, 0.7659, 0.8906], ["O", 0.0321, 0.1985, 0.9308], ["B", 0.7894, 0.9748, 0.7414], ["O", 0.4338, 0.6167, 0.9152], ["O", 0.0108, 0.6645, 0.6465], ["O", 0.5031, 0.7517, 0.717], ["B", 0.1435, 0.3175, 0.6407], ["O", 0.3506, 0.1925, 0.9652], ["O", 0.4789, 0.8438, 0.6512], ["O", 0.3627, 0.2549, 0.7906]]}, "structure_after_r2scan": {"lattice_angstrom": [[9.228, 5.328, 0.0], [-9.228, 5.328, 0.0], [0.0, 0.0, 47.442]], "sites_fractional": [["Si", 0.997, 0.4965, 0.5778], ["Si", 0.1634, 0.8327, 0.576], ["Si", 0.004, 0.0021, 0.5763], ["Si", 0.1668, 0.3343, 0.578], ["Si", 0.3349, 0.6732, 0.5781], ["Si", 0.3278, 0.1627, 0.5761], ["Si", 0.5034, 0.4971, 0.5784], ["Si", 0.6663, 0.8305, 0.579], ["Si", 0.4955, 0.994, 0.5776], ["Si", 0.6622, 0.3335, 0.5771], ["Si", 0.8393, 0.6712, 0.5764], ["Si", 0.8351, 0.1654, 0.5786], ["C", 0.164, 0.6645, 0.5646], ["C", 0.3318, 0.9982, 0.5639], ["C", 0.1664, 0.1703, 0.5633], ["C", 0.3356, 0.5025, 0.5667], ["C", 0.5024, 0.8331, 0.5637], ["C", 0.4954, 0.3294, 0.5637], ["C", 0.6682, 0.6653, 0.5651], ["C", 0.8338, 0.9989, 0.5654], ["C", 0.6661, 0.1657, 0.5664], ["C", 0.8323, 0.4992, 0.5644], ["C", 0.0009, 0.8362, 0.5625], ["C", 1.0, 0.3326, 0.5648], ["Si", 0.1661, 0.666, 0.5247], ["Si", 0.333, 0.9994, 0.5243], ["Si", 0.1665, 0.1677, 0.5241], ["Si", 0.3341, 0.5006, 0.5254], ["Si", 0.5006, 0.8331, 0.5246], ["Si", 0.4988, 0.3325, 0.5244], ["Si", 0.6668, 0.6664, 0.525], ["Si", 0.8332, 0.9996, 0.5251], ["Si", 0.6666, 0.1662, 0.5253], ["Si", 0.8332, 0.4998, 0.5246], ["Si", 1.0, 0.8339, 0.5237], ["Si", 0.0, 0.333, 0.5248], ["C", 0.1667, 0.5, 0.5114], ["C", 0.3333, 0.8333, 0.5114], ["C", 0.1667, 1.0, 0.5114], ["C", 0.3333, 0.3333, 0.5114], ["C", 0.5, 0.6667, 0.5114], ["C", 0.5, 0.1667, 0.5114], ["C", 0.6667, 0.5, 0.5114], ["C", 0.8333, 0.8333, 0.5114], ["C", 0.6667, 1.0, 0.5114], ["C", 0.8333, 0.3333, 0.5114], ["C", 0.0, 0.6667, 0.5114], ["C", 0.0, 0.1667, 0.5114], ["Si", 0.1667, 0.5, 0.4715], ["Si", 0.3333, 0.8333, 0.4715], ["Si", 0.1667, 1.0, 0.4715], ["Si", 0.3333, 0.3333, 0.4715], ["Si", 0.5, 0.6667, 0.4715], ["Si", 0.5, 0.1667, 0.4715], ["Si", 0.6667, 0.5, 0.4715], ["Si", 0.8333, 0.8333, 0.4715], ["Si", 0.6667, 1.0, 0.4715], ["Si", 0.8333, 0.3333, 0.4715], ["Si", 0.0, 0.6667, 0.4715], ["Si", 0.0, 0.1667, 0.4715], ["C", 0.1667, 0.6667, 0.4582], ["C", 0.3333, 0.0, 0.4582], ["C", 0.1667, 0.1667, 0.4582], ["C", 0.3333, 0.5, 0.4582], ["C", 0.5, 0.8333, 0.4582], ["C", 0.5, 0.3333, 0.4582], ["C", 0.6667, 0.6667, 0.4582], ["C", 0.8333, 0.0, 0.4582], ["C", 0.6667, 0.1667, 0.4582], ["C", 0.8333, 0.5, 0.4582], ["C", 0.0, 0.8333, 0.4582], ["C", 0.0, 0.3333, 0.4582], ["Si", 0.1667, 0.6667, 0.4184], ["Si", 0.3333, 0.0, 0.4184], ["Si", 0.1667, 0.1667, 0.4184], ["Si", 0.3333, 0.5, 0.4184], ["Si", 0.5, 0.8333, 0.4184], ["Si", 0.5, 0.3333, 0.4184], ["Si", 0.6667, 0.6667, 0.4184], ["Si", 0.8333, 0.0, 0.4184], ["Si", 0.6667, 0.1667, 0.4184], ["Si", 0.8333, 0.5, 0.4184], ["Si", 0.0, 0.8333, 0.4184], ["Si", 0.0, 0.3333, 0.4184], ["C", 1.0, 0.5, 0.4053], ["C", 0.1667, 0.8333, 0.4053], ["C", 0.0, 0.0, 0.4053], ["C", 0.1667, 0.3333, 0.4053], ["C", 0.3333, 0.6667, 0.4053], ["C", 0.3333, 0.1667, 0.4053], ["C", 0.5, 0.5, 0.4053], ["C", 0.6667, 0.8333, 0.4053], ["C", 0.5, 1.0, 0.4053], ["C", 0.6667, 0.3333, 0.4053], ["C", 0.8333, 0.6667, 0.4053], ["C", 0.8333, 0.1667, 0.4053], ["Si", 1.0, 0.5, 0.3653], ["Si", 0.1667, 0.8333, 0.3653], ["Si", 0.0, 0.0, 0.3653], ["Si", 0.1667, 0.3333, 0.3653], ["Si", 0.3333, 0.6667, 0.3653], ["Si", 0.3333, 0.1667, 0.3653], ["Si", 0.5, 0.5, 0.3653], ["Si", 0.6667, 0.8333, 0.3653], ["Si", 0.5, 1.0, 0.3653], ["Si", 0.6667, 0.3333, 0.3653], ["Si", 0.8333, 0.6667, 0.3653], ["Si", 0.8333, 0.1667, 0.3653], ["C", 0.1667, 0.6667, 0.3521], ["C", 0.3333, 0.0, 0.3521], ["C", 0.1667, 0.1667, 0.3521], ["C", 0.3333, 0.5, 0.3521], ["C", 0.5, 0.8333, 0.3521], ["C", 0.5, 0.3333, 0.3521], ["C", 0.6667, 0.6667, 0.3521], ["C", 0.8333, 0.0, 0.3521], ["C", 0.6667, 0.1667, 0.3521], ["C", 0.8333, 0.5, 0.3521], ["C", 0.0, 0.8333, 0.3521], ["C", 0.0, 0.3333, 0.3521], ["H", 0.1667, 0.6667, 0.3295], ["H", 0.3333, 0.0, 0.3295], ["H", 0.1667, 0.1667, 0.3295], ["H", 0.3333, 0.5, 0.3295], ["H", 0.5, 0.8333, 0.3295], ["H", 0.5, 0.3333, 0.3295], ["H", 0.6667, 0.6667, 0.3295], ["H", 0.8333, 0.0, 0.3295], ["H", 0.6667, 0.1667, 0.3295], ["H", 0.8333, 0.5, 0.3295], ["H", 0.0, 0.8333, 0.3295], ["H", 0.0, 0.3333, 0.3295], ["Si", 0.9951, 0.5029, 0.9988], ["Si", 0.1686, 0.836, 0.9995], ["Si", 0.9964, 0.9946, 0.0006], ["Si", 0.1701, 0.3384, 0.0004], ["Si", 0.332, 0.6666, 0.0011], ["Si", 0.3382, 0.1708, 0.9995], ["Si", 0.5007, 0.5018, 0.0009], ["Si", 0.6622, 0.8356, 0.0011], ["Si", 0.5032, 0.9979, 0.9999], ["Si", 0.6643, 0.332, 0.0011], ["Si", 0.8347, 0.6742, 0.0001], ["Si", 0.8366, 0.1674, 0.9998], ["C", 0.1639, 0.667, 0.0124], ["C", 0.3367, 0.0027, 0.0121], ["C", 0.1659, 0.167, 0.0114], ["C", 0.3331, 0.5002, 0.0144], ["C", 0.4971, 0.8326, 0.0148], ["C", 0.5005, 0.3351, 0.014], ["C", 0.6669, 0.6701, 0.0132], ["C", 0.8331, 0.0007, 0.0135], ["C", 0.6692, 0.1666, 0.0129], ["C", 0.8307, 0.503, 0.0126], ["C", 0.0032, 0.8343, 0.0141], ["C", 0.0015, 0.3372, 0.012], ["Si", 0.1656, 0.6665, 0.0527], ["Si", 0.3342, 0.0004, 0.0526], ["Si", 0.1665, 0.1667, 0.0525], ["Si", 0.3331, 0.4998, 0.0535], ["Si", 0.4993, 0.8331, 0.0536], ["Si", 0.5, 0.3336, 0.0533], ["Si", 0.6666, 0.6672, 0.053], ["Si", 0.833, 1.0, 0.0531], ["Si", 0.667, 0.166, 0.0529], ["Si", 0.8329, 0.501, 0.0528], ["Si", 0.0006, 0.8331, 0.0533], ["Si", 0.0004, 0.3343, 0.0527], ["C", 0.1667, 0.5, 0.0662], ["C", 0.3333, 0.8333, 0.0662], ["C", 0.1667, 1.0, 0.0662], ["C", 0.3333, 0.3333, 0.0662], ["C", 0.5, 0.6667, 0.0662], ["C", 0.5, 0.1667, 0.0662], ["C", 0.6667, 0.5, 0.0662], ["C", 0.8333, 0.8333, 0.0662], ["C", 0.6667, 1.0, 0.0662], ["C", 0.8333, 0.3333, 0.0662], ["C", 0.0, 0.6667, 0.0662], ["C", 0.0, 0.1667, 0.0662], ["Si", 0.1667, 0.5, 0.1061], ["Si", 0.3333, 0.8333, 0.1061], ["Si", 0.1667, 1.0, 0.1061], ["Si", 0.3333, 0.3333, 0.1061], ["Si", 0.5, 0.6667, 0.1061], ["Si", 0.5, 0.1667, 0.1061], ["Si", 0.6667, 0.5, 0.1061], ["Si", 0.8333, 0.8333, 0.1061], ["Si", 0.6667, 1.0, 0.1061], ["Si", 0.8333, 0.3333, 0.1061], ["Si", 0.0, 0.6667, 0.1061], ["Si", 0.0, 0.1667, 0.1061], ["C", 0.1667, 0.6667, 0.1194], ["C", 0.3333, 0.0, 0.1194], ["C", 0.1667, 0.1667, 0.1194], ["C", 0.3333, 0.5, 0.1194], ["C", 0.5, 0.8333, 0.1194], ["C", 0.5, 0.3333, 0.1194], ["C", 0.6667, 0.6667, 0.1194], ["C", 0.8333, 0.0, 0.1194], ["C", 0.6667, 0.1667, 0.1194], ["C", 0.8333, 0.5, 0.1194], ["C", 0.0, 0.8333, 0.1194], ["C", 0.0, 0.3333, 0.1194], ["Si", 0.1667, 0.6667, 0.1592], ["Si", 0.3333, 0.0, 0.1592], ["Si", 0.1667, 0.1667, 0.1592], ["Si", 0.3333, 0.5, 0.1592], ["Si", 0.5, 0.8333, 0.1592], ["Si", 0.5, 0.3333, 0.1592], ["Si", 0.6667, 0.6667, 0.1592], ["Si", 0.8333, 0.0, 0.1592], ["Si", 0.6667, 0.1667, 0.1592], ["Si", 0.8333, 0.5, 0.1592], ["Si", 0.0, 0.8333, 0.1592], ["Si", 0.0, 0.3333, 0.1592], ["C", 1.0, 0.5, 0.1724], ["C", 0.1667, 0.8333, 0.1724], ["C", 0.0, 0.0, 0.1724], ["C", 0.1667, 0.3333, 0.1724], ["C", 0.3333, 0.6667, 0.1724], ["C", 0.3333, 0.1667, 0.1724], ["C", 0.5, 0.5, 0.1724], ["C", 0.6667, 0.8333, 0.1724], ["C", 0.5, 1.0, 0.1724], ["C", 0.6667, 0.3333, 0.1724], ["C", 0.8333, 0.6667, 0.1724], ["C", 0.8333, 0.1667, 0.1724], ["Si", 1.0, 0.5, 0.2123], ["Si", 0.1667, 0.8333, 0.2123], ["Si", 0.0, 0.0, 0.2123], ["Si", 0.1667, 0.3333, 0.2123], ["Si", 0.3333, 0.6667, 0.2123], ["Si", 0.3333, 0.1667, 0.2123], ["Si", 0.5, 0.5, 0.2123], ["Si", 0.6667, 0.8333, 0.2123], ["Si", 0.5, 1.0, 0.2123], ["Si", 0.6667, 0.3333, 0.2123], ["Si", 0.8333, 0.6667, 0.2123], ["Si", 0.8333, 0.1667, 0.2123], ["C", 0.1667, 0.6667, 0.2256], ["C", 0.3333, 0.0, 0.2256], ["C", 0.1667, 0.1667, 0.2256], ["C", 0.3333, 0.5, 0.2256], ["C", 0.5, 0.8333, 0.2256], ["C", 0.5, 0.3333, 0.2256], ["C", 0.6667, 0.6667, 0.2256], ["C", 0.8333, 0.0, 0.2256], ["C", 0.6667, 0.1667, 0.2256], ["C", 0.8333, 0.5, 0.2256], ["C", 0.0, 0.8333, 0.2256], ["C", 0.0, 0.3333, 0.2256], ["H", 0.1667, 0.6667, 0.2481], ["H", 0.3333, 0.0, 0.2481], ["H", 0.1667, 0.1667, 0.2481], ["H", 0.3333, 0.5, 0.2481], ["H", 0.5, 0.8333, 0.2481], ["H", 0.5, 0.3333, 0.2481], ["H", 0.6667, 0.6667, 0.2481], ["H", 0.8333, 0.0, 0.2481], ["H", 0.6667, 0.1667, 0.2481], ["H", 0.8333, 0.5, 0.2481], ["H", 0.0, 0.8333, 0.2481], ["H", 0.0, 0.3333, 0.2481], ["B", 0.906, 0.8369, 0.952], ["B", 0.4271, 0.8354, 0.6258], ["O", 0.2273, 0.4539, 0.8598], ["O", 0.8751, 0.6876, 0.6106], ["O", 0.8577, 0.3972, 0.7266], ["B", 0.3898, 0.2608, 0.941], ["B", 0.5424, 0.0245, 0.7963], ["B", 0.9294, 0.2304, 0.9416], ["O", 0.0468, 0.8504, 0.8003], ["Al", 0.3689, 0.5364, 0.9494], ["B", 0.804, 0.9295, 0.8556], ["O", 0.2471, 0.1636, 0.7456], ["B", 0.0555, 0.66, 0.7455], ["Al", 0.4056, 0.2515, 0.7205], ["O", 0.6869, 0.8922, 0.76], ["O", 0.4916, 0.0767, 0.8167], ["O", 0.8431, 0.7053, 0.9658], ["O", 0.5809, 0.0854, 0.7707], ["O", 0.8867, 0.2498, 0.6936], ["B", 0.307, 0.662, 0.7543], ["O", 0.2403, 0.8679, 0.8799], ["O", 0.6303, 0.4506, 0.6537], ["B", 0.0682, 0.9688, 0.8151], ["B", 0.8703, 0.1334, 0.6389], ["B", 0.9904, 0.2227, 0.6854], ["O", 0.9278, 0.9855, 0.746], ["O", 0.6384, 0.5281, 0.8091], ["O", 0.5221, 0.4828, 0.6127], ["B", 0.5451, 0.739, 0.915], ["O", 0.4725, 0.966, 0.6114], ["B", 0.5639, 0.8949, 0.9525], ["B", 0.4478, 0.1744, 0.8102], ["O", 0.8036, 0.7338, 0.7841], ["B", 0.2144, 0.1175, 0.8561], ["B", 0.428, 0.5391, 0.7282], ["O", 0.3151, 0.5282, 0.7487], ["O", 0.1682, 0.8423, 0.9654], ["O", 0.1396, 0.8276, 0.6106], ["O", 0.2296, 0.2448, 0.847], ["B", 0.1616, 0.2634, 0.9404], ["O", 0.2683, 0.1056, 0.8813], ["B", 0.0094, 0.7325, 0.6228], ["O", 0.1814, 0.6584, 0.7497], ["O", 0.9464, 0.2321, 0.8042], ["O", 0.8353, 0.4127, 0.6532], ["O", 0.702, 0.1435, 0.7278], ["B", 0.2608, 0.1871, 0.667], ["Al", 0.6446, 0.8465, 0.6486], ["O", 0.2987, 0.1424, 0.6104], ["O", 0.4957, 0.2939, 0.8264], ["B", 0.5195, 0.4313, 0.8241], ["O", 0.2455, 0.9809, 0.9234], ["Al", 0.0723, 0.1423, 0.7366], ["O", 0.9192, 0.3352, 0.9276], ["B", 0.2671, 0.5984, 0.8616], ["O", 0.5156, 0.9788, 0.9656], ["B", 0.9444, 0.5148, 0.6374], ["O", 0.7916, 0.023, 0.655], ["O", 0.6718, 0.7568, 0.905], ["B", 0.8937, 0.4349, 0.9409], ["O", 0.6821, 0.8129, 0.8468], ["O", 0.5387, 0.8606, 0.9248], ["O", 0.1623, 0.3319, 0.613], ["O", 0.0751, 0.1958, 0.7017], ["O", 0.4264, 0.774, 0.7637], ["B", 0.8169, 0.8433, 0.9027], ["O", 0.3313, 0.3518, 0.7799], ["O", 0.8616, 0.0585, 0.8407], ["O", 0.6533, 0.3136, 0.9673], ["O", 0.4389, 0.478, 0.8383], ["B", 0.8131, 0.2616, 0.7161], ["O", 0.1679, 0.0614, 0.6525], ["O", 0.1787, 0.4477, 0.793], ["O", 0.3714, 0.7039, 0.8458], ["B", 0.6332, 0.7315, 0.702], ["O", 0.1933, 0.3612, 0.9639], ["B", 0.5987, 0.1486, 0.745], ["O", 0.5648, 0.6951, 0.7942], ["B", 0.2511, 0.9839, 0.8943], ["O", 0.8507, 0.1703, 0.613], ["B", 0.6512, 0.3656, 0.941], ["O", 0.7783, 0.508, 0.6934], ["B", 0.1668, 0.066, 0.6239], ["B", 0.9412, 0.7505, 0.7835], ["B", 0.7473, 0.4567, 0.6667], ["B", 0.1969, 0.8514, 0.9374], ["O", 0.7499, 0.7953, 0.7199], ["B", 0.057, 0.3182, 0.7873], ["B", 0.6715, 0.6531, 0.7956], ["O", 0.4489, 0.4285, 0.7259], ["O", 0.9075, 0.8459, 0.9233], ["B", 0.8798, 0.5185, 0.7122], ["O", 0.8507, 0.1675, 0.9653], ["O", 0.9741, 0.668, 0.7668], ["O", 0.6644, 0.8223, 0.6126], ["O", 0.5218, 0.3215, 0.9278], ["O", 0.0179, 0.056, 0.805], ["O", 0.1684, 0.7301, 0.9225], ["O", 0.4907, 0.5004, 0.9669], ["B", 0.5658, 0.8192, 0.776], ["O", 0.9781, 0.9667, 0.9665], ["O", 0.7843, 0.4527, 0.9293], ["B", 0.2459, 0.4113, 0.7703], ["O", 0.5255, 0.2127, 0.7363], ["O", 0.5608, 0.9064, 0.8023], ["O", 0.9998, 0.646, 0.7189], ["O", 0.2829, 0.2794, 0.9279], ["O", 0.974, 0.5017, 0.9645], ["O", 0.3427, 0.1871, 0.6879], ["B", 0.2994, 0.3918, 0.849], ["B", 0.5981, 0.4257, 0.6257], ["O", 0.3362, 0.6585, 0.9673], ["O", 0.9875, 0.4837, 0.6124], ["B", 0.3103, 0.2201, 0.7721], ["O", 0.1878, 0.6224, 0.8813], ["O", 0.0335, 0.0129, 0.6108], ["O", 0.8777, 0.9284, 0.8794], ["O", 0.0128, 0.24, 0.654], ["O", 0.145, 0.997, 0.8393], ["O", 0.6473, 0.847, 0.9667], ["O", 0.3398, 0.7032, 0.6119], ["O", 0.0925, 0.2861, 0.7601], ["O", 0.6495, 0.7359, 0.6744], ["O", 0.6477, 0.3471, 0.6112], ["B", 0.9409, 0.1131, 0.8173], ["Al", 0.5283, 0.7637, 0.828], ["O", 0.2633, 0.3126, 0.6568], ["B", 0.2012, 0.7411, 0.8941], ["O", 0.0264, 0.1913, 0.9308], ["B", 0.7859, 0.8883, 0.7422], ["O", 0.427, 0.6053, 0.9163], ["O", 0.0081, 0.6573, 0.6462], ["O", 0.4945, 0.666, 0.715], ["B", 0.1547, 0.3006, 0.6404], ["O", 0.3524, 0.1831, 0.9655], ["O", 0.4775, 0.8378, 0.6514], ["O", 0.353, 0.1424, 0.788]]}, "definitions": "The barrier for holes is the channel's valence edge less the insulator's, and that for electrons is the insulator's conduction edge less the channel's. By our own rule, the glass's valence edge passes over one filled level for every 20 anions, which in oxides usually puts it 0.2 to 0.7 eV under the highest, and with nitrogen can put it further. Its conduction edge passes over up to as many empty levels that are spread over fewer than ten atoms.", "run_times": ["r²SCAN and HSE06 on the channel's crystal (8 atoms): 8 s on 16 vCPUs (Intel Xeon).", "melt, quench and vibrations of the glass with PET-MAD, 6 runs (130 atoms): 1,109 to 1,446 s each on 4 vCPUs (Intel Xeon).", "r²SCAN relaxation of the glass in the DFT code, 6 runs (130 atoms): 233 to 2,054 s each on 16 vCPUs (AMD EPYC, Intel Xeon).", "levels of the glass in the DFT code, once with HSE06 and twice with dielectric-dependent PBE0, 6 runs (130 atoms): 219 to 491 s each on 16 vCPUs (AMD EPYC, Intel Xeon).", "melt and quench of the insulator on the channel with PET-MAD, 10 runs (305 atoms): 777 to 4,238 s each on 16 vCPUs (AMD EPYC, Intel Xeon).", "r²SCAN relaxation of the stack in the DFT code, 10 runs (401 atoms): 244 to 392 s each on 16 vCPUs (AMD EPYC, Intel Xeon)."]}